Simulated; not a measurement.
{"step": "Ru(MeCp)2* → Ru(cyclo[C(CH2)CHCHCHCH])(MeCp)* + H*", "covered_by": "(MeCp)*, 2 in the cell, or 1.3 a nm²", "abbreviations": {"MeCp": "methylcyclopentadienyl, C6H7"}, "face": "Ru(0001)", "about": "Part of a network of reactions for the thermal atomic layer deposition of Ru on itself. The slab was cut from the crystal at rev-vdW-DF2's lattice (a = 2.711, c = 4.276 Å), and is 6.4 Å thick, with its lowest 50% of atoms held. In rev-vdW-DF2's tests of this slab with Cl, CO and an adatom, a finer k-mesh than the energies' moved an energy of adsorption by up to 0.01 eV (0.5%), a wider cell (where the site was the same) by 0.01 eV (0.6%), and more held layers by 0.07 eV (3.3%), where the percentages are of those energies' mean size.", "method": "Plane-wave PAW DFT in our DFT code. rev-vdW-DF2 made the structures and vibrations, from starts that learned potentials proposed, and r²SCAN+rVV10, optB88-vdW and RPBE are single points on those structures. optB88-vdW is close kin to rev-vdW-DF2, so their agreement shows little. RPBE has no dispersion, so it binds large fragments too weakly, to the slab and to each other. A star marks what is adsorbed. Energies are electronic, with no zero-point energy unless they say so. PET-MAD ran with D3 dispersion. The slab is Ru100, with its lowest 50 atoms held, in a cell of 1.59 nm² by 27.5 Å, with a dipole correction. Its k-mesh is 2×2 shifted for structures and 3×3 shifted for energies, which are extrapolated from a Gaussian smearing of 0.2 eV. Each energy had a search for lower electronic states. rev-vdW-DF2's also tested for a magnet, and the other methods have spin only where it found one. In a bond or a structure the slab's atoms are marked (s) and the layer's (l), and z is from the slab's highest atom under the layer alone. Atoms count as bonded within 1.22 times the sum of their covalent radii plus 0.1 Å, and hollows of different stacking aren't told apart. Wavenumbers are with the slab held still, so by the reduced mass the stretch of a bond to one of its atoms is too low, by up to about half where that atom is much the lighter. The layer is held still too, so the stretch of a heavy atom's bond to one of its light atoms can be several times too low. The layer's copies are spectators, and whatever the equation names is added to them. Every structure has that same count, which stay whole on the slab but are arranged anew, and its energy is taken against the layer alone, as its own search arranged it, which needn't be the lowest way. What is added can squeeze the spectators into the rest of a small cell, which can cost more than on a wide face at this coverage. Only a metal atom that is added, bare or in a complex, may bond to spectators, and not if one of its ligands is their like. Any other bond to one counts as another species, and so as another step. Whether such a layer would form, or last at a process's temperature, isn't tested here. Each reactant and product is at its lowest found, in a cell of its own with the whole layer. But Ru(MeCp)2* was sought by landing the free molecule, so a lower form may lie behind a barrier. A path may pass through such a form, and the values still count from the given one.", "the_layer_alone_in_rev-vdW-DF2": {"copies_by_their_bonds": {"C to 1 Ru (×5)": 2}}, "search": "The learned potential PET-MAD began 18 scans and 40 guesses with the bonds half made, tried tops in 112 further arrangements of the spectators, and refined the lowest. DFT tried 3 of its lowest paths, and a lower one may exist. Moves between sites, of the spectators too, are taken to be faster than the step.", "known_errors": ["Against 15 barriers of small molecules on Ru, Rh, Ir and NiAl, derived from measurements (three are those of functionals that match molecular beams, one of them RPBE), the mean absolute error was 0.41 eV (46% of the mean size) in rev-vdW-DF2, 0.50 (55%) in r²SCAN+rVV10, 0.35 (39%) in optB88-vdW and 0.16 (18%) in RPBE. On average rev-vdW-DF2 put the 7 from the gas 0.56 eV (77%) too low, the 5 splittings on the surface 0.29 eV (31%) too low and the 3 recombinations 0.28 eV (22%) too high. In rev-vdW-DF2, 29 differences between them of over 0.2 eV (0.87 on average) were 58% off, and 86% had the right sign. So rev-vdW-DF2 missed our pass mark (0.2 eV and 25%, with differences under 50% off and 85% right in sign). RPBE met it. Trends between faces are barely tested. No measured case had a halogen, a precursor or a large ligand, or was on Mo or a silicide.", "In all 26 whole reactions that were checked against tabulated enthalpies (of metal halides, carbonyls and RuO₄), all four methods put the way from the gaseous precursor to the film too far uphill, by a mean 1.6 to 1.9 eV a molecule (47% to 57% of the mean size). Their spread doesn't show this error, and how it's shared among the steps is unknown.", "That check is of clean faces. Among spectators only two values were checked, water's binding among O on Ru and CO's barrier to burning among O on Rh (with 0.44 of a layer, against the measured 0.5), and the mean absolute error was 0.18 eV (20% of the mean size) in rev-vdW-DF2, 0.33 (37%) in r²SCAN+rVV10, 0.18 (21%) in optB88-vdW and 0.27 (30%) in RPBE. These are too few for a pass.", "A lower arrangement may exist. A fragment that is no step's reactant has seldom had such a start.", "Of 161 random states and tops on covered faces, a search twice as long from another seed found one lower by over 0.1 eV for 29 (18%), by 1.12 eV at most, and only a higher one for 25. It found one for 1 of the 2 that had none.", "In 14 random cases with no spin in the narrower cells, VASP's r²SCAN+rVV10 gave the saddles' heights over their two ends within 0.008 eV of this program's on average (1.0% of their mean size), and 0.04 eV at worst."], "outcome": "The top is a saddle that was converged on DFT's forces, with a negative curvature along its mode. DFT relaxations from its two sides gave the structures before and after it. Those could stop at 0.05 eV/Å, so either may be a shelf and no true minimum.", "top_above_the_reactants_eV": {"covered": {"rev-vdW-DF2": 0.63, "r²SCAN+rVV10": 0.62, "optB88-vdW": 0.74, "RPBE": 0.77, "range": "0.15 eV, 22% of their mean size (0.12 eV without RPBE)"}, "clean": {"rev-vdW-DF2": 0.43, "r²SCAN+rVV10": 0.41, "optB88-vdW": 0.55, "RPBE": 0.7}}, "top_above_the_free_molecule_eV": {"covered": {"rev-vdW-DF2": -0.36, "r²SCAN+rVV10": -0.68, "optB88-vdW": -0.28, "RPBE": 1.73, "range": "2.41 eV, 316% of their mean size (0.40 eV without RPBE)", "signs": "differ, but only by RPBE's"}, "clean": {"rev-vdW-DF2": -0.86, "r²SCAN+rVV10": -1.23, "optB88-vdW": -0.72, "RPBE": 1.19}}, "rise_of_the_top_from_the_clean_face_eV": {"rev-vdW-DF2": 0.5, "r²SCAN+rVV10": 0.55, "optB88-vdW": 0.44, "RPBE": 0.54, "range": "0.11 eV, 22% of their mean size (0.11 eV without RPBE)", "signs": "agree"}, "rates": {"about": "By transition-state theory, at kT/h over the highest in free energy of the top and the two sides, with no tunnelling, diffusion or count of equivalent paths. Where two fragments meet, a constant is per site, and is to be multiplied by both coverages. The adsorbate's atoms vibrate harmonically on a rigid slab, with imaginary modes and those under 50 cm⁻¹ raised to that, which understates the entropy of what is loosely bound. They leave out the layer's own vibrations and the entropy of its arrangements. The products apart have no energy here, so no rise to them is counted.", "°C": [200, 300, 400], "forward": {"rev-vdW-DF2_zero_point_change_to_the_top_eV": -0.14, "rev-vdW-DF2_prefactor_over_the_top_at_300_°C_per_s": "9.0e+12", "log10_rate_constant_per_s": {"rev-vdW-DF2": [7.7, 8.7, 9.4], "r²SCAN+rVV10": [7.8, 8.8, 9.5], "optB88-vdW": [6.4, 7.6, 8.5], "RPBE": [6.1, 7.4, 8.3], "range": [1.7, 1.4, 1.2], "range_without_RPBE": [1.4, 1.2, 1.0]}}, "from_the_gas": {"about": "Of an ideal gas that is trapped at every collision, and then either leaves or takes this step, on 15 sites a nm². It assumes a free way to where the path begins, which may be a ready hole in the layer, so the real chance may be orders of magnitude lower.", "collisions_per_site_and_s_at_10_Pa": [5000.0, 4600.0, 4200.0], "log10_chance_per_collision_if_the_way_in_is_free": {"rev-vdW-DF2": [0.0, -0.2, -0.5], "r²SCAN+rVV10": [0.0, 0.0, 0.0], "optB88-vdW": [-0.2, -0.6, -1.0], "RPBE": [-21.3, -18.2, -16.0], "range": [21.3, 18.2, 16.0], "range_without_RPBE": [0.2, 0.6, 1.0]}}}, "in_rev-vdW-DF2": {"apart": {"Ru(MeCp)2*": "C to 1 Ru (×2); C to 2 Ru; H to 1 Ru"}, "along_the_path": {"before": {"eV_against_the_top_on_the_structures_mesh": -0.52, "parting_C15–H18_Å": 1.11, "bonded": "C to 1 Ru (×2); C to 2 Ru"}, "top": {"eV_against_the_top_on_the_structures_mesh": 0.0, "parting_C15–H18_Å": 1.45, "bonded": "C to 1 Ru (×3); H to 1 Ru"}, "after": {"eV_against_the_top_on_the_structures_mesh": -0.75, "parting_C15–H18_Å": 2.52, "bonded": "C to 1 Ru (×4); H to 3 Ru"}}, "at_the_top": {"bonds_to_the_slab_Å": {"C15–Ru(s)": [2.34], "H18–Ru(s)": [1.71], "C20–Ru(s)": [2.36], "C26–Ru(s)": [2.38]}, "own_bonds_Å": {"Ru1–C6": 2.17, "C2–C6": 1.5, "Ru1–C7": 2.17, "C6–C7": 1.44, "Ru1–C9": 2.19, "C7–C9": 1.44, "Ru1–C11": 2.18, "C9–C11": 1.43, "Ru1–C13": 2.17, "C6–C13": 1.44, "C11–C13": 1.44, "Ru1–C19": 2.26, "C15–C19": 1.47, "Ru1–C20": 2.22, "C19–C20": 1.46, "Ru1–C22": 2.2, "C20–C22": 1.47, "Ru1–C24": 2.19, "C22–C24": 1.46, "Ru1–C26": 2.23, "C19–C26": 1.46, "C24–C26": 1.47}, "bader_charge_e": -0.16, "bader_charges_e": {"Ru1": 0.61, "C2": 0.05, "C6": -0.07, "C7": -0.11, "C9": -0.1, "C11": -0.1, "C13": -0.11, "C15": -0.1, "C19": -0.1, "C20": -0.2, "C22": -0.17, "C24": -0.17, "C26": -0.2}, "work_function_eV": {"the_layer_alone": 4.18, "with_it": 3.4}, "wavenumbers_cm-1": "926i 25 33 34 65 71 74 97 137 166 181 209 233 301 307 318 341 366 389 412 422 458 466 546 576 590 611 627 692 706 732 765 780 791 800 809 815 832 865 867 903 952 959 960 1003 1008 1018 1022 1027 1040 1094 1158 1193 1213 1216 1265 1287 1300 1330 1359 1371 1372 1375 1408 1432 1443 1454 1768 2931 2945 2988 3015 3024 3102 3103 3110 3120 3121 3125 3134 3146", "to_the_nearest_spectators_Å": ["H25–H(l) 2.74", "H21–H(l) 2.77"], "structure_Å": "Ru1 0.00 0.00 4.09; C2 2.39 -1.48 5.77; H3 3.18 -0.91 5.27; H4 2.25 -2.43 5.23; H5 2.74 -1.72 6.79; C6 1.11 -0.70 5.82; C7 -0.22 -1.24 5.85; H8 -0.47 -2.30 5.83; C9 -1.16 -0.15 5.94; H10 -2.24 -0.24 5.98; C11 -0.41 1.07 5.95; H12 -0.82 2.07 6.00; C13 0.99 0.73 5.88; H14 1.82 1.44 5.87; C15 -2.35 1.47 2.30; H16 -3.21 0.87 2.61; H17 -2.24 2.33 2.98; H18 -2.75 2.50 1.36; C19 -1.09 0.70 2.24; C20 -0.97 -0.76 2.25; H21 -1.79 -1.46 2.44; C22 0.45 -1.12 2.25; H23 0.84 -2.12 2.38; C24 1.21 0.12 2.27; H25 2.29 0.21 2.41; C26 0.26 1.24 2.26; H27 0.51 2.28 2.46; Ru(s) -2.58 1.52 -0.03; Ru(s) -1.22 -0.87 -0.09; Ru(s) 0.17 1.53 -0.10; H(l) 3.28 2.77 2.51; H(l) -4.46 -2.18 2.53"}}, "notes": ["In RPBE the reactant lies above the free molecule at this structure, so barriers and rates from that state mean little there."], "doubts": ["The barrier to getting through the layer from the gas has no estimate here, and may be what limits this step."], "run_times": ["a search for a fragment's layers with the learned potential PET-MAD (217 atoms): 6,153 s on 16 vCPUs (AMD EPYC).", "anneals by molecular dynamics, and relaxations with a learned potential, and not DFT (126 atoms): 42 s on one shared H100.", "relaxations with a learned potential, and not DFT (126 atoms): 2 s on one shared H100.", "rev-vdW-DF2 relaxation of a slab in our DFT code, 4 runs (126 atoms): 467 to 825 s each on 16 vCPUs (AMD EPYC).", "rev-vdW-DF2 single point on a slab in our DFT code, with a search for lower electronic states, 4 runs (126 to 153 atoms): 97 to 1,617 s each on 16 vCPUs (AMD EPYC, Intel Xeon).", "a search for a fragment's poses with the learned potential PET-MAD (127 atoms): 1,724 s on 16 vCPUs (Intel Xeon).", "a search for a step's saddles with the learned potential PET-MAD, 2 runs (127 to 153 atoms): 1,337 to 3,865 s each on 16 vCPUs (Intel Xeon).", "a search for a fragment's poses among spectators with the learned potential PET-MAD (153 atoms): 767 s on 16 vCPUs (Intel Xeon).", "rev-vdW-DF2 search for a saddle and its ends in our DFT code, with the learned potential PET-MAD choosing the steps (153 atoms): 4,052 s on 16 vCPUs (Intel Xeon).", "r²SCAN+rVV10 single point on a slab in our DFT code, with a search for lower electronic states, 2 runs (126 to 153 atoms): 449 to 598 s each on 16 vCPUs (AMD EPYC, Intel Xeon).", "optB88-vdW single point on a slab in our DFT code, with a search for lower electronic states, 2 runs (126 to 153 atoms): 380 to 452 s each on 16 vCPUs (Intel Xeon).", "RPBE single point on a slab in our DFT code, with a search for lower electronic states, 2 runs (126 to 153 atoms): 103 to 238 s each on 16 vCPUs (AMD EPYC, Intel Xeon).", "rev-vdW-DF2 force constants of an adsorbate by finite differences in our DFT code, 5 runs (153 atoms): 1,450 to 4,400 s each on 16 vCPUs (AMD EPYC, Intel Xeon)."]}